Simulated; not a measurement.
{"formula": "Hf6NiSi2", "space_group": "P-62m", "property": "orbital make-up of the electronic states", "method": {"name": "r²SCAN, with Löwdin's projections of the states", "program": "our DFT code", "known_error": "In our tests on 61 crystals, our DFT code and VASP agreed within 0.05 eV on a centre and 1 point on a share nine times in ten, but another choice of orbitals often changes a share by 10 to 60% of itself, and typically moves a centre by 0.1 eV, or by 0.3 for an early metal's d and 0.7 for a metal's p."}, "notes": ["Our DFT code projects the states on free atoms' orbitals, made orthogonal by Löwdin's method, and our own script averages over energy, so counts and shares are approximate.", "A shell's centre is the mean energy of the middle 80% of its filled states, over all its element's atoms, and its marks are the means around their 10% and 90% points. Its count includes its share of the bonds, so a formally empty shell has one too.", "Energies are from the Fermi level, and states are counted down to −12 eV, or −17 for Hf 5d and Si 3p. A shell may have gaps between its marks, so its centre is a mean and needn't be a level. Weight in a distant band can pull a mark far out, and the centre too.", "Densities of states are of both spins, and are converged to about 5%, except beside narrow peaks and in dips. Those at the Fermi level are averaged over about 0.1 eV, so beside a steep edge they take in its tail.", "The rest of the states lies in shells that aren't named, such as most elements' outer s, or in no orbital, as between the atoms. Most metals' empty p shells aren't projected on, so their neighbours' counts and shares take in part of that weight.", "These states are calculated without spin–orbit coupling, which would split Hf 5d."], "values": {"filled_shells": {"Hf 5d": {"electrons_per_atom": 3.1, "centre_eV": -1.83, "lower_mark_eV": -4.9, "upper_mark_eV": -0.3}, "Ni 3d": {"electrons_per_atom": 8.7, "centre_eV": -2.76, "lower_mark_eV": -3.5, "upper_mark_eV": -1.6}, "Si 3p": {"electrons_per_atom": 3.0, "centre_eV": -2.86, "lower_mark_eV": -5.0, "upper_mark_eV": -0.9}}, "states_at_the_fermi_level_per_eV_per_atom": 0.7, "mean_states_per_eV_per_atom_in_ranges_from_the_fermi_level": {"−1.5 to 0 eV": 0.95, "−0.3 to 0 eV": 0.95, "0 to 0.3 eV": 0.65, "0 to 1.5 eV": 0.53}, "shares_at_the_fermi_level_percent": {"Hf 5d": 77, "Si 3p": 7, "Ni 3d": 6, "the rest": 11}, "states_at_the_fermi_level_per_eV_per_atom_of_its_element": {"Hf 5d": 0.81, "Ni 3d": 0.35, "Si 3p": 0.21}}, "structure": {"cell": {"a": 7.456, "c": 3.464}, "sites": [["Hf", "3f", 0.4083, 0, 0], ["Hf", "3g", 0.7471, 0, 0.5], ["Ni", "1a", 0, 0, 0], ["Si", "2d", "1/3", "2/3", 0.5]], "relaxed_in": "r²SCAN", "starting_structure": "a calculated one from the Alexandria database"}, "ground_state": {"method": "r²SCAN", "program": "our DFT code", "energy_above_hull_meV_per_atom": 68, "magnetic_order": "none"}, "notes_on_the_results": {"notes": ["Within 1.5 eV of the Fermi level the density of states, per eV and atom and averaged over about 0.1 eV, is highest (1.26) at −0.30 eV. It stays above half of that from −1.58 to +0.18 eV, which reaches beyond those 1.5 eV. Within 1.5 eV of the Fermi level it is lowest (0.36) at +0.95 eV."]}, "run_times": {"this_property": ["Our DFT code, r²SCAN single point with density of states (9 atoms, 360 k-points, 1,900-point k-mesh for the density of states): 57 s on 16 vCPUs (Intel Xeon)."]}}